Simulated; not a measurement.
{"formula": "CrPt12Al3", "space_group": "P4/mmm", "property": "electric field gradients and quadrupole couplings", "method": {"name": "r²SCAN", "program": "dft", "known_error": "These runs use the DFT code's usual PAW data, as the ground state did."}, "notes": ["The gradients are for atoms at rest. Vzz is the tensor's principal value of largest size. A coupling is the size of eQVzz/h, for the isotope's tabulated quadrupole moment Q (Stone, IAEA, INDC(NDS)-0833, 2021). A site's number counts its element's sites in the structure's order.", "Spin–orbit coupling is left out, which can move the gradients at and beside Pt. In our tests it moved some heavy elements' by next to nothing, and Bi's in Bi₂Se₃ by over half.", "The gradients are those of the magnetic state, whose order, uneven filling of the orbitals or slight distortion can give a site a gradient or an asymmetry that the structure's symmetry forbids. Where it makes a site's atoms differ, the largest is given. An NQR line leaves out the hyperfine field of that order, which would split it.", "The remaining notes are on the crystal's structure and ground state.", "r²SCAN puts the magnetic metals Cr, Fe and Co too low in energy beside many of their compounds, so one that has been made can seem unstable, most of all where that element is among its competing phases.", "A non-collinear magnetic order, of which none was calculated, may be lower.", "r²SCAN can give a metal moments that are too large, or that the real one lacks, and can choose the wrong order."], "caution": "Some of these results are doubtful; see the notes after them.", "values": {"sites": {"Cr": {"Vzz_1e21_V_per_m2": null}, "Pt1": {"Vzz_1e21_V_per_m2": -5.92, "asymmetry": 0.0, "Vzz_axis": "along c"}, "Pt2": {"Vzz_1e21_V_per_m2": -10.8, "asymmetry": 0.0, "Vzz_axis": "along c"}, "Pt3": {"Vzz_1e21_V_per_m2": -9.88, "asymmetry": 0.0, "Vzz_axis": "along c"}, "Pt4": {"Vzz_1e21_V_per_m2": -6.37, "asymmetry": 0.04, "Vzz_axis": "at right angles to c"}, "Pt5": {"Vzz_1e21_V_per_m2": -12.1, "asymmetry": 0.1, "Vzz_axis": "at right angles to c"}, "Al1": {"Vzz_1e21_V_per_m2": 0.02}, "Al2": {"Vzz_1e21_V_per_m2": -0.08, "asymmetry": 0.0, "isotope": "27Al", "quadrupole_coupling_size_MHz": 0.285, "highest_NQR_line_MHz": 0.086}}}, "structure": {"cell": {"a": 3.894, "c": 15.555}, "sites": [["Cr", "1a", 0, 0, 0], ["Pt", "1c", 0.5, 0.5, 0], ["Pt", "1d", 0.5, 0.5, 0.5], ["Pt", "2h", 0.5, 0.5, 0.2504], ["Pt", "4i", 0, 0.5, 0.1259], ["Pt", "4i", 0, 0.5, 0.3751], ["Al", "1b", 0, 0, 0.5], ["Al", "2g", 0, 0, 0.2516]], "relaxed_in": "r²SCAN", "starting_structure": "a calculated one from the Alexandria database"}, "ground_state": {"method": "r²SCAN", "program": "dft", "energy_above_hull_meV_per_atom": 16, "magnetic_order": "antiferromagnetic", "kind_of_order_is_decided_in_this_method": false}, "notes_on_the_results": {"notes": ["In 10²¹ V/m², Vzz comes out as −0.29 (asymmetry 0.00) at Cr. That isn't given as a value, since it changes much with the k-points.", "At Pt1, a coarser mesh of k-points changes the gradient by 19%.", "By Löwdin's projections in the DFT code, Pt2's d orbitals hold 8.96 electrons, and dxy + dx²−y² − (dxz + dyz)/2 − dz² is +0.06, with z along the axis of Vzz; Pt3's d orbitals hold 8.96 electrons, and dxy + dx²−y² − (dxz + dyz)/2 − dz² is +0.06, with z along the axis of Vzz; Pt5's d orbitals hold 8.96 electrons, and dxy + dx²−y² − (dxz + dyz)/2 − dz² is +0.06, with z along the axis of Vzz. These counts move charge from anions to cations, so they compare only between sites with like neighbours, and to about 0.03 electron. A positive imbalance makes Vzz more positive, but uneven p orbitals, which aren't counted, often outweigh it.", "The gradient at Pt1, Pt2, Pt3, Pt4 and Pt5 is what is left of large parts that cancel.", "At Al1 and Al2, a coarser mesh of k-points may change the gradient by up to a quarter, or by 0.04 × 10²¹ V/m² where it is small.", "We haven't compared a gradient at Pt1, Pt2, Pt3, Pt4 and Pt5 with measurement, so the known error doesn't cover it.", "At Al1 the asymmetry comes out as 0.00, and 27Al's coupling and highest NQR line as 0.066 and 0.02 MHz. Only Vzz is given as a value, and it shows only that the gradient is near zero, since in a metal so small a one may be mostly the k-mesh's noise.", "The remaining notes are on the crystal's structure and ground state.", "The magnetic order is undecided, since the lowest states are too close to rank with confidence."]}, "run_times": {"this_property": ["r²SCAN single point with electric field gradients (32 atoms, 242 k-points, spin-polarised): 2.3 min on 16 vCPUs (Intel Xeon).", "r²SCAN single point with electric field gradients on a coarser k-mesh as a check (32 atoms, 128 k-points, spin-polarised): 2.5 min on 16 vCPUs (Intel Xeon).", "r²SCAN single point (32 atoms, 576 k-points, spin-polarised): 4.0 min on 16 vCPUs (AMD EPYC).", "Together these used 2.3 vCPU-hours."]}}